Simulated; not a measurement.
{"material": "amorphous B₀.₉Ti₀.₁O₁.₅₅ on monolayer MoS₂", "family": "amorphous insulators on monolayer channels", "design": {"channel": "MoS2", "host": "B", "guest": "Ti", "share": 0.1, "nitrogen": 0}, "what": "one periodic stack of amorphous B₀.₉Ti₀.₁O₁.₅₅ and monolayer MoS₂, with two interfaces", "formula": "Mo12Ti5B50H8O89S24", "method": "A stack is periodic, with one perfect trigonal prismatic sheet of 12 formula units between the two faces of a film of the insulator. The film was melted and quenched alone by the learned potential PET-MAD, with every mass set to 25 u, and four hydrogens on each face, which extra anions balance (two H₂O in an oxide). Restraints kept it within 21 Å, the anions apart, and each hydrogen on an anion near its face. That potential, with D3's dispersion, laid the sheet on the film and set the stack's height. Then r²SCAN+rVV10 relaxed its atoms for up to about eight steps at Γ, and r²SCAN at one other k-point lined up the sheet and the film's middle by the potentials at their atoms. The insulator's edges are medians over 6 cells of the glass alone, which PET-MAD quenched and r²SCAN relaxed. They are from PBE0 with 1/ε∞ of exact exchange, in one snapshot of PET-MAD's zero-point and 300 K vibrations. The sheet is cut from the 2H crystal, as r²SCAN+rVV10 relaxes that. Its edges are the free sheet's in HSE06, each moved as spin–orbit coupling moves r²SCAN's. The code is our DFT code, but for the crystal, the spin–orbit shifts and the glass's ε∞, which are VASP's.", "check_against_measurements": {"summary": "This method failed its check, against 20 barriers for holes by photoemission on MoS₂ and WS₂ of one or more layers. A change of insulator was 1.31 eV off (root mean square), where 0.5 was allowed and predicting no change gives 1.28. The values were 1.0 eV off, and the worst, one each of TiO₂ and ZnO, 2.5 eV. Three changes of channel on silica were 0.95 eV off, against 0.57. Six conduction edges by internal photoemission were from 0.4 eV too low to 1.4 eV too high. These figures are from before hydrogen was tethered to the anions in the melt. The channel's gap, which the barrier for electrons subtracts, is unchecked, as are the density, the permittivity and the bonds.", "properties": {}}, "caveats": ["The barriers rest on the dipoles of the film's faces, which the potential and the assumed amount of hydrogen set, and the standard errors leave that out. The potential feels no long-range field, and nothing keeps a film unpolarised. So a stack's barriers are for the film's middle, between faces whose own can differ by 2 eV. An insulator that is grown on a sheet may meet it quite differently, and its screening of the sheet's gap isn't included.", "A stack has a gap if r²SCAN gives it over 0.3 eV at its one k-point. The others are averaged in, and the mean is unsound if they are the majority.", "By our own rule, a cell is partly crystallised if its cations' strongest Bragg peak is over half a perfect crystal's. Glassy ones have 0.15 to 0.4 of it, and some lie between.", "The hybrid's gaps of these glasses can miss those of real films by about 2 eV either way. Silica's is 9.9 eV against a measured 8.9 (Afanas'ev and Stesmans, 2000).", "The quick quench leaves defects in some films, such as molecules of water, or silicon with under four anions."], "this_stack": {"electron_barrier_ev": 2.539, "hole_barrier_ev": 4.043, "r2scan_gap_at_one_k_point_ev": 2.143}, "mean_of_all_stacks": {"electron_barrier_ev": 2.406, "hole_barrier_ev": 4.178, "percent_with_a_gap": 93.75}, "partly_crystallised": false, "strongest_bragg_peak_of_the_cations": 0.138, "closest_pair_across_without_hydrogen": {"atoms": "S–B", "angstrom": 3.11}, "hydrogens_on_no_anion": 0, "oxygens_with_two_or_more_hydrogens": 0, "quench_ps": 14.7, "structure_from_learned_potential": {"lattice_angstrom": [[11.0, 0.0, 0.0], [-5.5, 9.526, 0.0], [0.0, 0.0, 27.792]], "sites_fractional": [["Mo", 0.1673, 0.6604, 0.0487], ["S", 0.8344, 0.3276, 0.9928], ["S", 0.8336, 0.3273, 0.1045], ["Mo", 0.334, 0.9932, 0.0488], ["S", 0.0009, 0.6601, 0.9926], ["S", 0.0008, 0.6606, 0.1045], ["Mo", 0.1685, 0.16, 0.0489], ["S", 0.8346, 0.826, 0.9923], ["S", 0.8341, 0.8265, 0.1043], ["Mo", 0.3347, 0.493, 0.0489], ["S", 0.0022, 0.1599, 0.993], ["S", 0.0004, 0.1598, 0.1045], ["Mo", 0.4998, 0.8255, 0.0481], ["S", 0.1687, 0.4942, 0.9933], ["S", 0.1676, 0.494, 0.1047], ["Mo", 0.5007, 0.3271, 0.0489], ["S", 0.1684, 0.9939, 0.9929], ["S", 0.1676, 0.9931, 0.1048], ["Mo", 0.6672, 0.6596, 0.0483], ["S", 0.3342, 0.3266, 0.993], ["S", 0.3345, 0.327, 0.105], ["Mo", 0.8343, 0.9925, 0.0481], ["S", 0.5002, 0.6589, 0.9925], ["S", 0.5014, 0.6608, 0.1044], ["Mo", 0.667, 0.1601, 0.0485], ["S", 0.3332, 0.8264, 0.9925], ["S", 0.3345, 0.8267, 0.1044], ["Mo", 0.8339, 0.4941, 0.0486], ["S", 0.5002, 0.1604, 0.9928], ["S", 0.501, 0.1603, 0.1048], ["Mo", 0.0014, 0.8268, 0.0485], ["S", 0.667, 0.493, 0.9926], ["S", 0.6676, 0.4944, 0.1046], ["Mo", 0.001, 0.3268, 0.0488], ["S", 0.6672, 0.9932, 0.9922], ["S", 0.667, 0.9922, 0.1035], ["O", 0.5146, 0.4561, 0.5638], ["Ti", 0.2232, 0.371, 0.6725], ["O", 0.9451, 0.4791, 0.3412], ["B", 0.4673, 0.506, 0.2925], ["O", 0.5512, 0.7605, 0.4752], ["O", 0.1797, 0.7633, 0.658], ["O", 0.3881, 0.0023, 0.4262], ["O", 0.9177, 0.1098, 0.4106], ["O", 0.74, 0.4787, 0.4346], ["O", 0.3664, 0.9375, 0.7257], ["B", 0.9797, 0.6679, 0.7379], ["B", 0.706, 0.5278, 0.4744], ["O", 0.1778, 0.5465, 0.6529], ["O", 0.2085, 0.2025, 0.683], ["B", 0.1573, 0.8528, 0.6862], ["Ti", 0.0017, 0.4215, 0.62], ["O", 0.9214, 0.5656, 0.7028], ["O", 0.8729, 0.8054, 0.3629], ["B", 0.7577, 0.7019, 0.6253], ["O", 0.9235, 0.479, 0.5791], ["O", 0.8024, 0.0651, 0.6906], ["B", 0.8527, 0.2762, 0.8088], ["O", 0.5527, 0.1407, 0.7621], ["O", 0.0181, 0.2894, 0.6761], ["Ti", 0.5058, 0.7828, 0.3268], ["Ti", 0.9436, 0.3795, 0.5235], ["B", 0.8697, 0.8249, 0.4124], ["O", 0.8925, 0.7947, 0.8307], ["B", 0.0583, 0.4837, 0.32], ["O", 0.647, 0.0317, 0.6058], ["B", 0.6016, 0.329, 0.6395], ["O", 0.4095, 0.8882, 0.5822], ["O", 0.2855, 0.6953, 0.7199], ["B", 0.517, 0.91, 0.6109], ["O", 0.8172, 0.6907, 0.5847], ["O", 0.7463, 0.3056, 0.8089], ["B", 0.3688, 0.8207, 0.7423], ["B", 0.9196, 0.0969, 0.463], ["O", 0.3486, 0.4495, 0.5068], ["O", 0.4481, 0.8323, 0.7811], ["B", 0.8101, 0.5501, 0.6759], ["O", 0.3323, 0.4729, 0.7211], ["Ti", 0.7099, 0.1217, 0.4809], ["O", 0.8435, 0.183, 0.3423], ["O", 0.075, 0.9886, 0.8792], ["O", 0.8068, 0.613, 0.5058], ["B", 0.1012, 0.1092, 0.8546], ["B", 0.4915, 0.7466, 0.8022], ["B", 0.8817, 0.1917, 0.6715], ["O", 0.7431, 0.7876, 0.5231], ["O", 0.726, 0.4171, 0.6602], ["O", 0.9967, 0.88, 0.4343], ["B", 0.403, 0.9197, 0.4008], ["B", 0.4101, 0.2944, 0.4379], ["O", 0.7956, 0.4947, 0.283], ["O", 0.0608, 0.3613, 0.3084], ["O", 0.1752, 0.6069, 0.3101], ["O", 0.1779, 0.9843, 0.4889], ["O", 0.8534, 0.9697, 0.7599], ["O", 0.8607, 0.0212, 0.2199], ["B", 0.9617, 0.2244, 0.3154], ["O", 0.7407, 0.2703, 0.5164], ["B", 0.3513, 0.488, 0.7696], ["O", 0.3679, 0.3849, 0.2709], ["B", 0.9, 0.0754, 0.7932], ["B", 0.3138, 0.0797, 0.4957], ["O", 0.6641, 0.7501, 0.6254], ["O", 0.6944, 0.5162, 0.8538], ["O", 0.3799, 0.047, 0.5323], ["O", 0.3189, 0.7232, 0.49], ["B", 0.9516, 0.7105, 0.8208], ["O", 0.2465, 0.5119, 0.4442], ["O", 0.014, 0.109, 0.8204], ["O", 0.0354, 0.337, 0.5725], ["O", 0.9841, 0.1278, 0.2914], ["O", 0.0254, 0.315, 0.8943], ["B", 0.9035, 0.0072, 0.2672], ["O", 0.5824, 0.2024, 0.6229], ["B", 0.7761, 0.9542, 0.72], ["O", 0.605, 0.5384, 0.292], ["O", 0.5168, 0.9456, 0.5052], ["B", 0.2167, 0.5896, 0.4764], ["B", 0.4417, 0.4096, 0.6059], ["O", 0.5874, 0.8018, 0.8384], ["B", 0.3081, 0.4376, 0.4587], ["O", 0.9833, 0.3846, 0.8193], ["B", 0.6495, 0.3898, 0.3998], ["O", 0.6689, 0.8264, 0.7061], ["B", 0.8053, 0.8384, 0.3301], ["B", 0.0123, 0.8606, 0.8595], ["B", 0.5621, 0.4169, 0.8415], ["O", 0.431, 0.5963, 0.3132], ["O", 0.8148, 0.2428, 0.6406], ["O", 0.3311, 0.3572, 0.4271], ["O", 0.7211, 0.1483, 0.416], ["O", 0.3824, 0.2126, 0.478], ["B", 0.6786, 0.1598, 0.6219], ["O", 0.5676, 0.4903, 0.4811], ["B", 0.6137, 0.7988, 0.6602], ["O", 0.5048, 0.8208, 0.6472], ["O", 0.6593, 0.0675, 0.2095], ["B", 0.0657, 0.9833, 0.4674], ["O", 0.0792, 0.8025, 0.7285], ["O", 0.7886, 0.6598, 0.6681], ["B", 0.056, 0.4197, 0.8617], ["O", 0.9162, 0.2194, 0.4846], ["O", 0.9311, 0.6255, 0.7834], ["B", 0.7586, 0.0469, 0.2131], ["O", 0.4922, 0.8641, 0.2745], ["O", 0.3649, 0.1502, 0.7233], ["O", 0.2263, 0.2236, 0.866], ["B", 0.6662, 0.4714, 0.2682], ["O", 0.0614, 0.7645, 0.8549], ["O", 0.4449, 0.6118, 0.7895], ["O", 0.1877, 0.9819, 0.6702], ["O", 0.276, 0.371, 0.7979], ["O", 0.8598, 0.8777, 0.2836], ["B", 0.4761, 0.4662, 0.518], ["B", 0.4629, 0.8016, 0.4887], ["B", 0.4285, 0.961, 0.5397], ["B", 0.8275, 0.1452, 0.3902], ["O", 0.534, 0.3075, 0.8106], ["B", 0.7869, 0.6998, 0.5369], ["O", 0.6861, 0.8444, 0.3397], ["B", 0.8166, 0.456, 0.3277], ["B", 0.3162, 0.34, 0.8405], ["O", 0.029, 0.0792, 0.4805], ["O", 0.6071, 0.3885, 0.2292], ["O", 0.0834, 0.5333, 0.4931], ["O", 0.7471, 0.7844, 0.4347], ["B", 0.4279, 0.077, 0.7382], ["O", 0.1572, 0.5535, 0.8723], ["B", 0.7059, 0.8263, 0.4778], ["O", 0.3282, 0.42, 0.6179], ["O", 0.4931, 0.354, 0.639], ["O", 0.8249, 0.144, 0.7968], ["O", 0.7715, 0.9842, 0.4795], ["O", 0.4487, 0.4222, 0.8589], ["B", 0.6122, 0.252, 0.7935], ["O", 0.4233, 0.8311, 0.3769], ["B", 0.2524, 0.1097, 0.6923], ["B", 0.2166, 0.6703, 0.6761], ["O", 0.7016, 0.385, 0.3562], ["O", 0.5086, 0.3086, 0.4053], ["H", 0.2732, 0.3653, 0.2763], ["H", 0.5369, 0.9408, 0.2514], ["H", 0.2473, 0.5895, 0.2977], ["H", 0.5111, 0.3657, 0.2244], ["H", 0.08, 0.3512, 0.9233], ["H", 0.6946, 0.5953, 0.8689], ["H", 0.6154, 0.8985, 0.8441], ["H", 0.152, 0.6255, 0.8541]]}, "structure_after_r2scan": {"lattice_angstrom": [[11.0, 0.0, 0.0], [-5.5, 9.526, 0.0], [0.0, 0.0, 27.792]], "sites_fractional": [["Mo", 0.1946, 0.6282, 0.0397], ["S", 0.8605, 0.2942, 0.9839], ["S", 0.8604, 0.2939, 0.0963], ["Mo", 0.3614, 0.9611, 0.0395], ["S", 0.0277, 0.6268, 0.9833], ["S", 0.0282, 0.6284, 0.0958], ["Mo", 0.1947, 0.1278, 0.0396], ["S", 0.8611, 0.7938, 0.9829], ["S", 0.8616, 0.7945, 0.0953], ["Mo", 0.3618, 0.4607, 0.0397], ["S", 0.0285, 0.1294, 0.9837], ["S", 0.0275, 0.1269, 0.0959], ["Mo", 0.5276, 0.7937, 0.0393], ["S", 0.1948, 0.461, 0.9842], ["S", 0.195, 0.4614, 0.0959], ["Mo", 0.528, 0.2943, 0.0397], ["S", 0.1951, 0.9615, 0.9831], ["S", 0.1945, 0.9607, 0.0956], ["Mo", 0.6946, 0.6274, 0.0394], ["S", 0.3616, 0.2942, 0.9834], ["S", 0.3613, 0.294, 0.096], ["Mo", 0.8617, 0.961, 0.039], ["S", 0.5276, 0.6269, 0.9832], ["S", 0.5283, 0.6277, 0.0957], ["Mo", 0.6943, 0.1275, 0.0398], ["S", 0.361, 0.7943, 0.9832], ["S", 0.3617, 0.7947, 0.0957], ["Mo", 0.8612, 0.461, 0.0399], ["S", 0.5282, 0.128, 0.9834], ["S", 0.5275, 0.1275, 0.0959], ["Mo", 0.0282, 0.7942, 0.0392], ["S", 0.6948, 0.4605, 0.9835], ["S", 0.6944, 0.4614, 0.096], ["Mo", 0.0272, 0.2942, 0.0401], ["S", 0.6943, 0.9611, 0.9831], ["S", 0.6953, 0.9599, 0.0952], ["O", 0.5153, 0.4615, 0.5623], ["Ti", 0.2358, 0.3695, 0.6743], ["O", 0.9133, 0.4848, 0.3356], ["B", 0.4427, 0.5303, 0.296], ["O", 0.5468, 0.7765, 0.4851], ["O", 0.1743, 0.7542, 0.6663], ["O", 0.3791, 0.0195, 0.4302], ["O", 0.9073, 0.1218, 0.4143], ["O", 0.7225, 0.4852, 0.4331], ["O", 0.3834, 0.937, 0.73], ["B", 0.9815, 0.6776, 0.7493], ["B", 0.693, 0.5368, 0.4733], ["O", 0.1795, 0.5427, 0.6589], ["O", 0.2264, 0.2048, 0.6863], ["B", 0.1571, 0.8491, 0.6931], ["Ti", 0.0078, 0.4217, 0.623], ["O", 0.9105, 0.5721, 0.7168], ["O", 0.8658, 0.8173, 0.3686], ["B", 0.7505, 0.6934, 0.6271], ["O", 0.921, 0.4818, 0.5868], ["O", 0.8367, 0.044, 0.6797], ["B", 0.866, 0.2978, 0.7991], ["O", 0.5623, 0.1418, 0.7685], ["O", 0.0307, 0.2822, 0.6729], ["Ti", 0.5131, 0.8203, 0.3283], ["Ti", 0.9402, 0.3954, 0.5274], ["B", 0.8577, 0.8359, 0.4178], ["O", 0.8768, 0.8061, 0.8304], ["B", 0.0335, 0.4865, 0.3246], ["O", 0.6376, 0.0237, 0.6139], ["B", 0.6182, 0.3407, 0.6418], ["O", 0.4006, 0.9117, 0.5871], ["O", 0.2934, 0.693, 0.7254], ["B", 0.5021, 0.9086, 0.6135], ["O", 0.8126, 0.6892, 0.5861], ["O", 0.7606, 0.3263, 0.8078], ["B", 0.3768, 0.8176, 0.7485], ["B", 0.9151, 0.1131, 0.4665], ["O", 0.3428, 0.4664, 0.5102], ["O", 0.4442, 0.8239, 0.7901], ["B", 0.8125, 0.5557, 0.6834], ["O", 0.356, 0.4798, 0.7198], ["Ti", 0.7055, 0.1362, 0.4859], ["O", 0.8217, 0.1838, 0.3458], ["O", 0.0319, 0.0031, 0.8836], ["O", 0.7941, 0.615, 0.506], ["B", 0.0795, 0.1174, 0.853], ["B", 0.4894, 0.7373, 0.8097], ["B", 0.8973, 0.1782, 0.667], ["O", 0.7473, 0.8007, 0.5269], ["O", 0.7383, 0.4214, 0.6667], ["O", 0.9814, 0.8861, 0.442], ["B", 0.4044, 0.9448, 0.4042], ["B", 0.3911, 0.3066, 0.4394], ["O", 0.7566, 0.4972, 0.28], ["O", 0.0333, 0.3648, 0.3097], ["O", 0.1575, 0.6069, 0.3282], ["O", 0.1697, 0.9964, 0.4937], ["O", 0.8283, 0.9626, 0.7593], ["O", 0.8131, 0.9732, 0.218], ["B", 0.9279, 0.2283, 0.3131], ["O", 0.7388, 0.286, 0.5217], ["B", 0.3669, 0.4933, 0.7686], ["O", 0.334, 0.4087, 0.2782], ["B", 0.8913, 0.0825, 0.7866], ["B", 0.3045, 0.097, 0.4995], ["O", 0.6437, 0.7246, 0.6274], ["O", 0.6863, 0.5238, 0.8579], ["O", 0.3775, 0.0717, 0.5355], ["O", 0.3139, 0.7422, 0.4967], ["B", 0.9401, 0.7227, 0.8316], ["O", 0.2376, 0.5319, 0.4495], ["O", 0.0042, 0.1168, 0.8144], ["O", 0.0405, 0.3489, 0.5722], ["O", 0.93, 0.1391, 0.2791], ["O", 0.0398, 0.3452, 0.8817], ["B", 0.8741, 0.0047, 0.2645], ["O", 0.596, 0.213, 0.6252], ["B", 0.7698, 0.9447, 0.7151], ["O", 0.5773, 0.5544, 0.2929], ["O", 0.5115, 0.9644, 0.5109], ["B", 0.2107, 0.6101, 0.4819], ["B", 0.4511, 0.4155, 0.6055], ["O", 0.5681, 0.7791, 0.8504], ["B", 0.2979, 0.4554, 0.4625], ["O", 0.001, 0.4046, 0.8047], ["B", 0.6274, 0.3975, 0.3988], ["O", 0.6461, 0.8286, 0.7035], ["B", 0.8097, 0.859, 0.334], ["B", 0.9752, 0.8716, 0.8671], ["B", 0.5576, 0.4165, 0.8453], ["O", 0.4199, 0.6314, 0.3161], ["O", 0.8214, 0.2334, 0.6427], ["O", 0.3144, 0.3725, 0.4301], ["O", 0.7094, 0.1572, 0.421], ["O", 0.366, 0.2277, 0.4802], ["B", 0.6819, 0.1579, 0.6262], ["O", 0.5576, 0.509, 0.4799], ["B", 0.5928, 0.7837, 0.6579], ["O", 0.4809, 0.7978, 0.6413], ["O", 0.6461, 0.0609, 0.198], ["B", 0.0568, 0.9951, 0.4723], ["O", 0.0849, 0.8084, 0.7366], ["O", 0.7927, 0.6631, 0.6702], ["B", 0.0743, 0.4452, 0.847], ["O", 0.9122, 0.2368, 0.4877], ["O", 0.9487, 0.6445, 0.7965], ["B", 0.7313, 0.0219, 0.2051], ["O", 0.5029, 0.9117, 0.2785], ["O", 0.3788, 0.149, 0.7267], ["O", 0.2122, 0.2218, 0.8627], ["B", 0.6264, 0.4778, 0.2681], ["O", 0.0209, 0.7731, 0.8737], ["O", 0.4633, 0.6149, 0.7892], ["O", 0.1948, 0.9788, 0.676], ["O", 0.2803, 0.3765, 0.7957], ["O", 0.875, 0.9008, 0.2897], ["B", 0.4705, 0.4798, 0.5184], ["B", 0.4581, 0.8192, 0.4961], ["B", 0.423, 0.9835, 0.5444], ["B", 0.8146, 0.154, 0.3939], ["O", 0.5379, 0.3058, 0.8165], ["B", 0.7821, 0.704, 0.5384], ["O", 0.6909, 0.8695, 0.3404], ["B", 0.7837, 0.4596, 0.3238], ["B", 0.3096, 0.3384, 0.8392], ["O", 0.0261, 0.0969, 0.4831], ["O", 0.555, 0.39, 0.2314], ["O", 0.0765, 0.5541, 0.4987], ["O", 0.7339, 0.8004, 0.4386], ["B", 0.4409, 0.076, 0.7429], ["O", 0.1814, 0.5789, 0.855], ["B", 0.701, 0.8409, 0.4838], ["O", 0.3311, 0.4142, 0.6184], ["O", 0.5156, 0.3739, 0.6386], ["O", 0.8329, 0.1671, 0.7832], ["O", 0.7683, 0.0002, 0.4858], ["O", 0.4389, 0.4152, 0.8603], ["B", 0.6211, 0.2593, 0.7974], ["O", 0.4346, 0.8625, 0.3806], ["B", 0.2651, 0.1085, 0.6964], ["B", 0.2188, 0.6656, 0.6828], ["O", 0.6726, 0.3895, 0.3543], ["O", 0.4872, 0.3187, 0.4063], ["H", 0.2416, 0.3957, 0.2842], ["H", 0.5386, 0.9734, 0.2503], ["H", 0.2374, 0.5939, 0.3226], ["H", 0.4609, 0.3749, 0.2287], ["H", 0.0929, 0.3844, 0.911], ["H", 0.6753, 0.5958, 0.874], ["H", 0.5822, 0.8675, 0.8622], ["H", 0.1765, 0.6489, 0.8358]]}, "definitions": "The barrier for holes is the channel's valence edge less the insulator's, and that for electrons is the insulator's conduction edge less the channel's. By our own rule, the glass's valence edge passes over one filled level for every 20 anions, which in oxides usually puts it 0.2 to 0.7 eV under the highest, and with nitrogen can put it further. Its conduction edge passes over up to as many empty levels that are spread over fewer than ten atoms.", "run_times": ["r²SCAN and HSE06 on the channel in our DFT code, 2 runs (3 to 12 atoms): 8 to 30 s each on 16 vCPUs (AMD EPYC, Intel Xeon).", "melt, quench and vibrations of the glass with PET-MAD, 6 runs (130 atoms): 2,050 to 2,421 s each on 4 vCPUs (Intel Xeon).", "r²SCAN relaxation of the glass in our DFT code, 6 runs (130 atoms): 234 to 874 s each on 16 vCPUs (AMD EPYC).", "levels of the glass in our DFT code, once with HSE06 and twice with dielectric-dependent PBE0, 6 runs (130 atoms): 256 to 439 s each on 16 vCPUs (AMD EPYC).", "melt and quench of the film with PET-MAD, 16 runs (152 atoms): 2,511 to 3,055 s each on 4 vCPUs (AMD EPYC).", "relaxation of the sheet on the film with PET-MAD and D3, 16 runs (188 atoms): 616 to 870 s each on 4 vCPUs (AMD EPYC).", "r²SCAN+rVV10 relaxation of the stack in our DFT code, 16 runs (188 atoms): 75 to 127 s each on 16 vCPUs (AMD EPYC, Intel Xeon)."]}